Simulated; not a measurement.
{"formula": "SrCu2Zn9", "space_group": "I4_1/amd", "property": "optical response and colour of a metal", "method": {"name": "r²SCAN", "program": "dft", "known_error": "In our tests on 21 metals, its reflectance near 633 nm missed the measured one by 4 percentage points in the median, but by 19 to 28 in copper, TiN and AuAl₂, and in an earlier test by 38 in VN."}, "notes": ["The spectrum is that of independent particles, without local fields or spin–orbit coupling. The free electrons' damping isn't calculated, but taken as 0.1 eV. The transitions between bands are smeared by 0.1 eV, and their lifetimes, which would smooth peaks and dips, are left out.", "A reflectance is a flat surface's at normal incidence, and the colour is that of its mirror reflection in daylight. They and ε are means over polarisations. The film is free-standing and has that mean ε, and the sunlight is AM1.5G. The sphere is far smaller than the wavelength, and a value for a range is a mean over photon energy. The dip is the lowest clear local minimum from 390 to 750 nm, and its place is only rough.", "The lowest plasmon is taken as the first energy at which ε₁ rises through zero with an ε₂ under 2, or under 5 if that zero is sharp. The strongest peak of energy loss can lie far higher. Over 8 eV ε₁ often grazes zero, so the plasmon can be many eV wide, and another zero could have counted. Its energy hasn't been tested against measurement."], "values": {"unscreened_plasma_energy_of_free_electrons_eV": 4.29, "least_unscreened_plasma_energy_over_polarisations_eV": 3.27, "polarisation_of_plasmon_and_onset": "across c", "lowest_plasmon_eV": 11.93, "interband_onset_eV": null, "reflectance_percent": {"450 nm": 70, "550 nm": 70, "633 nm": 66, "650 nm": 66}, "permittivity_at_633_nm": {"ε1": -12, "ε2": 29}, "dip_in_reflectance": {"wavelength_nm": 620, "reflectance_percent": 66}, "interband_ε2": {"0.5 eV": 114, "0.75 eV": 58, "1 eV": 41, "1.25 eV": 36, "1.5 eV": 37, "2 eV": 28, "3 eV": 12, "5 eV": 4.1}, "plasmonic_quality_−ε1/ε2_at_633_nm": 0.41, "colour_CIELAB": {"L*": 86, "a*": -2, "b*": -1, "C*": 2}, "sunlight_absorbed_by_an_opaque_piece_percent": 30, "daylight_through_a_10_nm_film_percent": 15, "width_of_hyperbolic_range_eV": 0.0, "absorption_of_a_small_sphere_in_water_um2_per_um3": {"400 to 700 nm": 12, "700 to 1350 nm": 3.6}, "mean_interband_ε2_from_800_to_2500_nm": 51}, "structure": {"origin_choice": 2, "cell": {"a": 10.482, "c": 6.752}, "sites": [["Sr", "4a", 0, 0.75, 0.125], ["Cu", "8d", 0, 0, 0.5], ["Zn", "4b", 0, 0.25, 0.375], ["Zn", "32i", 0.1232, 0.0439, 0.1897]], "relaxed_in": "r²SCAN", "starting_structure": "a calculated one from the Alexandria database"}, "ground_state": {"method": "r²SCAN", "program": "dft", "energy_above_hull_meV_per_atom": 0, "magnetic_order": "none"}, "notes_on_the_results": {"notes": ["The free electrons' plasma energy is 4.29 eV (4.7 across c and 3.3 along c). The plasmon is given for light polarised across c, where the crystal conducts best. With the transitions between bands, the lowest plasmon lies at 11.93 eV, where that polarisation's ε₁ rises through zero and ε₂, with the free electrons' part, is 0.85.", "For light polarised across c, the ε₂ of the transitions between bands is already over 1 at 0.3 eV, the lowest energy that is looked at, so no onset is given. A clear window, in which it stays under 1 just above the plasmon, is looked for only where the plasmon lies under 5 eV.", "At 633 nm, by axis, ε is −5.9 + 23i across c and −23 + 40i along c. Depending on the polarisation, it reflects 61% across c and 75% along c, a contrast of 14 points.", "The absorption of a small sphere of it in water has no strong, clear peak between 0.5 and 5 eV, but rises to 113 μm² per μm³ by 5 eV. The sphere's plasmon needs ε₁ near −3.5 and a small ε₂.", "From 0.83 eV to 1.61 eV, ε₁ is negative for one polarisation and positive for another. But to count as hyperbolic it has to be larger in size than ε₂ in both, and no such range is 0.05 eV wide. Within that stretch it comes nearest at 1.48 eV, where ε is −9.9 + 31i across c and 5.9 + 50i along c."]}, "run_times": {"this_property": ["r²SCAN single point with independent-particle optics (24 atoms, 180 k-points, 90-point k-mesh for the optics, 281 bands, k·p interpolation between the k-points): 50 s on 16 vCPUs (AMD EPYC)."]}}